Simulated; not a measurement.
{"formula": "KNbO3", "space_group": "Pm-3m", "property": "orbital make-up of the electronic states", "method": {"name": "r²SCAN, with Löwdin's projections of the states", "program": "our DFT code", "known_error": "In our tests on 61 crystals, our DFT code and VASP agreed within 0.05 eV on a centre and 1 point on a share nine times in ten, but another choice of orbitals often changes a share by 10 to 60% of itself, and typically moves a centre by 0.1 eV, or by 0.3 for an early metal's d and 0.7 for a metal's p."}, "notes": ["Our DFT code projects the states on free atoms' orbitals, made orthogonal by Löwdin's method, and our own script averages over energy, so counts and shares are approximate.", "A shell's centre is the mean energy of the middle 80% of its filled states, over all its element's atoms, and its marks are the means around their 10% and 90% points. Its count includes its share of the bonds, so a formally empty shell has one too.", "What a shell has below the lowest energy that is counted, as in the 2s bands of N, O and F, is left out, so its count can be short.", "Energies are from the valence-band top, and states are counted down to −12 eV, or −17 for K 3p. A shell may have gaps between its marks, so its centre is a mean and needn't be a level. Weight in a distant band can pull a mark far out, and the centre too.", "The shares of the highest filled and the lowest empty state are means over any states that are degenerate with them. Those within 0.3 eV can differ, since a flatter band nearby can outweigh that state.", "The rest of the states lies in shells that aren't named, such as most elements' outer s, or in no orbital, as between the atoms. Most metals' empty p shells aren't projected on, so their neighbours' counts and shares take in part of that weight.", "The remaining notes are on the crystal's structure and ground state.", "A measured crystal that otherwise matches it is reported with a distortion to a lower symmetry, which the calculated one lacks.", "The gap in r²SCAN is typically 20 to 30% too narrow, by our tests."], "values": {"filled_shells": {"K 3p": {"electrons_per_atom": 6.0, "centre_eV": -11.14, "lower_mark_eV": -11.3, "upper_mark_eV": -11.1}, "Nb 4d": {"electrons_per_atom": 2.5, "centre_eV": -3.63, "lower_mark_eV": -5.2, "upper_mark_eV": -2.2}, "O 2p": {"electrons_per_atom": 4.9, "centre_eV": -2.22, "lower_mark_eV": -4.5, "upper_mark_eV": -0.6}}, "shares_within_0.3_eV_of_the_valence_band_top_percent": {"O 2p": 99, "the rest": 1}, "shares_within_0.3_eV_of_the_conduction_band_bottom_percent": {"Nb 4d": 95, "O 2p": 4, "the rest": 1}, "shares_of_the_highest_filled_state_percent": {"O 2p": 100}, "shares_of_the_lowest_empty_state_percent": {"Nb 4d": 100}}, "structure": {"cell": {"a": 3.996}, "sites": [["K", "1a", 0, 0, 0], ["Nb", "1b", 0.5, 0.5, 0.5], ["O", "3c", 0, 0.5, 0.5]], "relaxed_in": "r²SCAN", "starting_structure": "a calculated one from the Materials Project"}, "ground_state": {"method": "r²SCAN", "program": "our DFT code", "energy_above_hull_meV_per_atom": 9, "magnetic_order": "none"}, "notes_on_the_results": {"notes": ["The highest energy at which K 3p holds most of the states is −11.00 eV, and the next band begins 5.45 eV above that.", "The remaining notes are on the crystal's structure and ground state.", "The crystal lies 9 meV per atom above another structure of this formula, a measured one (COD 2310011) in space group Amm2."]}, "run_times": {"this_property": ["Our DFT code, r²SCAN single point with density of states (5 atoms, 7×7×7 k-mesh, 14×14×14 k-mesh for the density of states): 5 s on 4 vCPUs (AMD EPYC)."]}}